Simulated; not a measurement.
{"formula": "Sc3Ir2In", "space_group": "P4/mmm", "property": "Bader charges", "method": {"name": "r²SCAN, with Bader's analysis of the density", "program": "our DFT code", "known_error": "In our tests on over 100 crystals, our DFT code's and VASP's mean charges of an element differed by 0.01 e in the median, and by about 0.3 e at most, in perchlorates, where our DFT code's match a calculation with all the electrons."}, "notes": ["Sites are numbered by element in the order of the structure's list, and are given only where an element's atoms differ by 0.05 e or more.", "A Bader charge is not an oxidation state: in a salt it's usually smaller, and in an alloy it also counts how the atoms share the space.", "Our own script averages the atoms' charges, and gives any maximum of the density on a bond between two like atoms of a non-metal or metalloid to those atoms.", "Electrons between the atoms, as in an electride, count as an atom's unless the density has a maximum there.", "The values leave out spin–orbit coupling."], "values": {"mean_charges_e": {"Sc": 1.56, "Ir": -1.83, "In": -1.01}, "charges_of_unlike_sites_e": {"Sc1": 1.63, "Sc2": 1.52}, "mean_basin_volumes_Å3": {"Sc": 10.7, "Ir": 25.0, "In": 30.0}}, "structure": {"cell": {"a": 3.135, "c": 11.409}, "sites": [["Sc", "1a", 0, 0, 0], ["Sc", "2g", 0, 0, 0.2932], ["Ir", "2h", 0.5, 0.5, 0.1497], ["In", "1d", 0.5, 0.5, 0.5]], "relaxed_in": "r²SCAN", "starting_structure": "a calculated one from the Alexandria database"}, "ground_state": {"method": "r²SCAN", "program": "our DFT code", "energy_above_hull_meV_per_atom": 0, "magnetic_order": "none"}, "run_times": {"this_property": ["Our DFT code, r²SCAN single point with Bader charges (6 atoms, 726 k-points): 13 s on 4 vCPUs (AMD EPYC)."]}}